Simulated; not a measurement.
{"formula": "KMo2O2Cl7", "space_group": "C2/c", "property": "refractive index and optical absorption", "method": {"name": "r²SCAN+U+rVV10 by independent particles, moved to HSE06's gap, without excitons, local fields, phonons or spin–orbit coupling", "program": "dft", "known_error": "We have no test on magnets, and in our tests on 54 other crystals with direct gaps over 1.2 eV, it missed the refractive index measured below the gap by 3% on average."}, "notes": ["Those differ slightly, which adds to the error of any difference between the runs, and can by itself fail a check.", "In a magnet one shift for all transitions is crude, and those within an ion's own shell, which colour many such crystals, are missing.", "The onsets share the error of HSE06's gap. In our one test on a magnet of a 4d or 5d metal HSE06's gap was about 2 eV wider than the measured one, and in 44 magnetic insulators of 3d metals it missed by 0.7 eV on average.", "Coordinates of k are in the reciprocal axes of the conventional cell.", "The remaining notes are on the crystal's structure and ground state.", "r²SCAN+U+rVV10 can choose the wrong magnetic order, or give one to a crystal that really has none.", "A U can give moments to a compound with one d electron that really has none, as it does the metal SrVO₃, and VO₂, whose ions really pair."], "caution": "The crystal's structure or ground state is in some doubt; see the notes after the results.", "values": {"refractive_index_at_long_wavelengths": 1.92, "electronic_permittivity": 3.69, "refractive_index_at_589_nm": 1.99, "refractive_index_at_589_nm_by_polarisation": {"along a": 1.93, "along b": 2.0, "perpendicular to the ab plane": 2.05}, "birefringence_at_long_wavelengths": 0.087, "birefringence_at_589_nm": 0.117, "abbe_number": 16, "onset_of_direct_absorption_at_1_per_μm_eV": 3.13, "onset_above_band_gap_eV": 0.49, "onset_of_direct_absorption_at_10_per_μm_eV": 4.05, "direct_absorption_at_589_nm_per_μm": 0, "efficiency_of_an_ideal_solar_cell_0.5_μm_thick_by_direct_absorption_percent": 2.1}, "structure": {"cell": {"a": 10.948, "b": 11.439, "c": 10.179, "beta": 110.25}, "sites": [["K", "4e", 0, 0.0842, 0.25], ["Mo", "8f", 0.1167, 0.2592, 0.6621], ["O", "8f", 0.2422, 0.171, 0.2919], ["Cl", "4e", 0, 0.5908, 0.25], ["Cl", "8f", 0.0108, 0.322, 0.4334], ["Cl", "8f", 0.1352, 0.1632, 0.8793], ["Cl", "8f", 0.1621, 0.0791, 0.5815]], "relaxed_in": "r²SCAN+U+rVV10 (U = 2.7 eV on Mo)", "starting_structure": "a calculated one from the Materials Project"}, "ground_state": {"method": "r²SCAN+U+rVV10", "program": "dft", "energy_above_hull_meV_per_atom": 7, "magnetic_order": "ferromagnetic", "kind_of_order_is_decided_in_this_method": false}, "notes_on_the_results": {"notes": ["Every transition is moved up by 0.49 eV, which makes the least direct gap 3.04 eV, as in HSE06. The band gap in HSE06 is 2.63 eV, and without a phonon or the flip of a spin nothing is absorbed between the two.", "The transition across r²SCAN+U+rVV10's least direct gap, at the zone-boundary point k = (0, 1, 0), is forbidden or nearly so: its Kane energy 2|p|²/m is under 0.01 eV. The first transition at that point whose mean Kane energy is 1 eV or more lies 1.08 eV higher.", "Some polarisation reaches 1 per μm at 3.10 eV, and at 3.20 eV all of them do, a spread of 0.10 eV. The first polarisation lies at 15° from c and the last along b, 90° apart.", "Up to 10 eV, the mean ε₂, smoothed, has peaks of 0.30 at 3.3 eV, 2.9 at 4.3 eV and 5.0 at 7.4 eV.", "Sunlight (AM1.5G) offers 4.7 mA/cm² above the band gap of 2.63 eV, of which a film 500 nm thick on a mirror, with no reflection at its front, absorbs 1.0 by direct transitions. With only the radiative loss of a perfect absorber with that gap, a film's efficiency would be 2.1%.", "The remaining notes are on the crystal's structure and ground state.", "The magnetic order is undecided, since the lowest states are too close to rank with confidence.", "The gap depends on the order: in r²SCAN+U+rVV10 and on the same k-points, another state, with opposed spins and no net moment, has a gap that is 0.10 eV wider.", "The gap in r²SCAN+U+rVV10 may be too narrow, but a U on Mo or W can also open a gap in a crystal that is really a metal."]}, "run_times": {"this_property": ["HSE06 single point with band energies (24 atoms, 12 k-points, bands at 5 k-points, spin-polarised): 93 s on 16 vCPUs (AMD EPYC).", "PBEsol+U single point, 2 runs (24 atoms, 9 k-points, spin-polarised): 16 s each on 4 vCPUs (AMD EPYC).", "PBEsol+U search for the lowest filling of the orbitals (24 atoms, 9 k-points, spin-polarised, light settings): 52 s on 4 vCPUs (AMD EPYC).", "HSE06 single point with band energies (24 atoms, 12 k-points, bands at 5 k-points, spin-polarised): 6.2 min on 32 vCPUs (AMD EPYC).", "r²SCAN+U+rVV10 single point with independent-particle optics, 2 runs (24 atoms, 96 k-points, spin-polarised): 89 s (1 k-point for the optics, 68 empty bands) and 34 min (129 empty bands) on 16 vCPUs (AMD EPYC).", "Together these used 13 vCPU-hours."]}}